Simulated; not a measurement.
{"formula": "Ba2Ag4AuZn3", "space_group": "P-4m2", "property": "orbital make-up of the electronic states", "method": {"name": "r²SCAN, with Löwdin's projections of the states", "program": "our DFT code", "known_error": "In our tests on 61 crystals, our DFT code and VASP agreed within 0.05 eV on a centre and 1 point on a share nine times in ten, but another choice of orbitals often changes a share by 10 to 60% of itself, and typically moves a centre by 0.1 eV, or by 0.3 for an early metal's d and 0.7 for a metal's p."}, "notes": ["Our DFT code projects the states on free atoms' orbitals, made orthogonal by Löwdin's method, and our own script averages over energy, so counts and shares are approximate.", "A shell's centre is the mean energy of the middle 80% of its filled states, over all its element's atoms, and its marks are the means around their 10% and 90% points. Its count includes its share of the bonds, so a formally empty shell has one too.", "In our tests against measurement (in arXiv:1505.05245 and arXiv:2007.11150), r²SCAN put the d states of Zn and Cd 1.6 to 3.2 eV too high.", "Energies are from the Fermi level, and states are counted down to −12 eV, or −17 for Ba 5p and Zn 3d. A shell may have gaps between its marks, so its centre is a mean and needn't be a level. Weight in a distant band can pull a mark far out, and the centre too.", "Densities of states are of both spins, and are converged to about 5%, except beside narrow peaks and in dips. Those at the Fermi level are averaged over about 0.1 eV, so beside a steep edge they take in its tail.", "The empty d shell of Ba is projected on for the shares, and not for the counts.", "The d shell of Ba is wide enough to take in part of the neighbours' states, so its weight at the Fermi level can be too high.", "These states are calculated without spin–orbit coupling, which would split Au 5d and Ba 5p."], "caution": "Some of these results are doubtful; see the notes after them.", "structure": {"cell": {"a": 4.799, "c": 10.253}, "sites": [["Ba", "2g", 0, 0.5, 0.2533], ["Ag", "1a", 0, 0, 0], ["Ag", "1b", 0.5, 0.5, 0], ["Ag", "2g", 0, 0.5, 0.6345], ["Au", "1c", 0.5, 0.5, 0.5], ["Zn", "1d", 0, 0, 0.5], ["Zn", "2g", 0, 0.5, 0.8905]], "relaxed_in": "r²SCAN", "starting_structure": "a calculated one from the Alexandria database"}, "values": {"filled_shells": {"Ba 5p": {"electrons_per_atom": 6.0, "centre_eV": -13.92, "lower_mark_eV": -14.0, "upper_mark_eV": -13.8}, "Ag 4d": {"electrons_per_atom": 9.9, "centre_eV": -5.04, "lower_mark_eV": -5.9, "upper_mark_eV": -4.1}, "Au 5d": {"electrons_per_atom": 9.8, "centre_eV": -4.37, "lower_mark_eV": -5.7, "upper_mark_eV": -3.2}, "Zn 3d": {"electrons_per_atom": 10.0, "centre_eV": -7.5, "lower_mark_eV": -7.6, "upper_mark_eV": -7.1}}, "states_at_the_fermi_level_per_eV_per_atom": 0.45, "mean_states_per_eV_per_atom_in_ranges_from_the_fermi_level": {"−1.5 to 0 eV": 0.31, "−0.3 to 0 eV": 0.41, "0 to 0.3 eV": 0.45, "0 to 1.5 eV": 0.53}, "shares_at_the_fermi_level_percent": {"Ba 5d": 32, "Ag 4d": 3, "Au 5d": 1, "the rest": 63}, "states_at_the_fermi_level_per_eV_per_atom_of_its_element": {"Ba 5d": 0.72, "Ag 4d": 0.034, "Au 5d": 0.055, "Zn 3d": 0.004}}, "ground_state": {"method": "r²SCAN", "program": "our DFT code", "energy_above_hull_meV_per_atom": 75, "magnetic_order": "none"}, "notes_on_the_results": {"notes": ["Within 1.5 eV of the Fermi level the density of states, per eV and atom and averaged over about 0.1 eV, is highest (0.67) at +0.75 eV. Within 1.5 eV of the Fermi level it is lowest (0.25) at −0.65 eV.", "The rest of the states lies in shells that aren't named, such as most elements' outer s, or in no orbital, as between the atoms. At the Fermi level it is so large that the named shells are a poor description. Most metals' empty p shells aren't projected on, so their neighbours' counts and shares take in part of that weight."]}, "run_times": {"this_property": ["Our DFT code, r²SCAN single point with density of states, 2 runs (10 atoms, 256 k-points, 1,372-point k-mesh for the density of states): 40 to 42 s each on 16 vCPUs (AMD EPYC).", "Of these, the runs added for the analysis of the shells (methods run: r²SCAN) used 11 vCPU-minutes.", "Of these, the runs added for the analysis of the Fermi level (methods run: r²SCAN) used 11 vCPU-minutes.", "A calculation may also rest on runs that weren't added for it."]}}